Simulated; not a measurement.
{"material": "amorphous Nb₀.₇B₀.₃O₂.₂ on Si", "family": "amorphous insulators on silicon, germanium and other cubic channels", "design": {"channel": "Si", "host": "Nb", "guest": "B", "share": 0.3, "nitrogen": 0}, "what": "one periodic stack of amorphous Nb₀.₇B₀.₃O₂.₂ and Si(001), with two interfaces", "formula": "Nb25B11O95Si88", "method": "A stack is periodic, with two abrupt interfaces on Si(001), and has no native oxide, interlayer, hydrogen or fixed charge. The insulator has just enough extra anions to take the electrons of the faces' cut bonds. The insulator was melted and quenched between the faces by the learned potential PET-MAD, with every mass set to 25 u, under restraints that keep the channel whole, its back bonds free of anions, the anions apart and the film unpolarised. Then r²SCAN relaxed it for up to about eight steps at one k-point, with the channel's inner planes held, and lined up the two sides by the potentials at their atoms. The insulator's edges are medians over 6 cells of the glass alone, which PET-MAD quenched and r²SCAN relaxed. They are from PBE0 with 1/ε∞ of exact exchange, in one snapshot of PET-MAD's zero-point and 300 K vibrations. The channel's edges are HSE06's at r²SCAN's lattice, with the valence edge raised as spin–orbit coupling raises r²SCAN's. The code is our DFT code, but for the channel's lattice and spin–orbit shift and the glass's ε∞, which are VASP's.", "check_against_measurements": {"summary": "This method failed its check, against internal photoemission from one group on 12 channels and photoemission from seven groups on silicon. Between channels, a change in the insulator's conduction edge over the channel's valence edge was 0.68 eV off (root mean square), where 0.5 was allowed and predicting no change gives 0.70. A change of insulator was 0.69 eV off for electrons, against 0.64, and 0.87 for holes, against 0.92. Without silica, both were about twice as far off as predicting no change. Against internal photoemission, the conduction edges of insulators other than silica lay 0.5 eV too low on silicon, on average, and 0.5 eV too high on germanium. Barriers for holes were 0.7 eV too high on average, and Al₂O₃'s and HfO₂'s on silicon 0.9 to 2.3 eV too high. Nine of the alloy channels weren't compared, SiGe among them. The channel's gap, which the barrier for electrons subtracts, is unchecked, as are the density, the permittivity and the bonds.", "properties": {}}, "caveats": ["The potential feels no long-range field, and it sets where the ions near the interface end up, and so the interface's dipole. Melting eight pairs again in r²SCAN moved their mean barriers by up to 0.7 eV, and the standard errors leave that out.", "A stack has a gap if r²SCAN gives it over 0.3 eV at its one k-point. The others are averaged in, and the mean is unsound if they are the majority.", "By our own rule, a cell is partly crystallised if its cations' strongest Bragg peak is over half a perfect crystal's. Glassy ones have 0.15 to 0.4 of it, and some lie between.", "The hybrid's gaps of these glasses can miss those of real films by about 2 eV either way. Silica's is 9.9 eV against a measured 8.9 (Afanas'ev and Stesmans, 2000)."], "this_stack": {"electron_barrier_ev": null, "hole_barrier_ev": null, "r2scan_gap_at_one_k_point_ev": 0.036}, "mean_of_all_stacks": {"electron_barrier_ev": null, "hole_barrier_ev": null, "percent_with_a_gap": 40.0}, "partly_crystallised": false, "strongest_bragg_peak_of_the_cations": 0.239, "mean_atom_of_the_channel_faces": {"bonds_to_insulator_anions": 2.062, "bonds_to_insulator_cations": 0.0, "bonds_along_the_face": 0.0, "share_with_under_four_bonds": 0.0}, "largest_force_left_ev_angstrom": 0.161, "quench_ps": 14.4, "structure_from_learned_potential": {"lattice_angstrom": [[10.88, 0.0, 0.0], [0.0, 10.88, 0.0], [0.0, 0.0, 35.308]], "sites_fractional": [["Si", 0.9913, 0.9754, 0.3873], ["Si", 0.2715, 0.2637, 0.3883], ["Si", 0.9662, 0.477, 0.3881], ["Si", 0.2728, 0.7818, 0.3754], ["Si", 0.4804, 0.9749, 0.3848], ["Si", 0.7638, 0.2646, 0.3896], ["Si", 0.4695, 0.4812, 0.392], ["Si", 0.7705, 0.7799, 0.3882], ["Si", 0.1232, 0.3747, 0.3511], ["Si", 0.3768, 0.1255, 0.3477], ["Si", 0.1252, 0.8864, 0.3416], ["Si", 0.3793, 0.6208, 0.3468], ["Si", 0.6205, 0.3776, 0.3518], ["Si", 0.8754, 0.1227, 0.3505], ["Si", 0.6269, 0.8745, 0.3466], ["Si", 0.8687, 0.6261, 0.3494], ["Si", 0.0003, 0.2489, 0.3106], ["Si", 0.2538, 0.0088, 0.3064], ["Si", 0.9983, 0.7472, 0.3088], ["Si", 0.2463, 0.4989, 0.3096], ["Si", 0.5029, 0.2517, 0.3099], ["Si", 0.751, 0.0029, 0.3091], ["Si", 0.5034, 0.7472, 0.3083], ["Si", 0.7454, 0.5001, 0.3102], ["Si", 0.125, 0.125, 0.2696], ["Si", 0.375, 0.375, 0.2696], ["Si", 0.125, 0.625, 0.2696], ["Si", 0.375, 0.875, 0.2696], ["Si", 0.625, 0.125, 0.2696], ["Si", 0.875, 0.375, 0.2696], ["Si", 0.625, 0.625, 0.2696], ["Si", 0.875, 0.875, 0.2696], ["Si", 0.0, 0.0, 0.2311], ["Si", 0.25, 0.25, 0.2311], ["Si", 0.0, 0.5, 0.2311], ["Si", 0.25, 0.75, 0.2311], ["Si", 0.5, 0.0, 0.2311], ["Si", 0.75, 0.25, 0.2311], ["Si", 0.5, 0.5, 0.2311], ["Si", 0.75, 0.75, 0.2311], ["Si", 0.125, 0.375, 0.1926], ["Si", 0.375, 0.125, 0.1926], ["Si", 0.125, 0.875, 0.1926], ["Si", 0.375, 0.625, 0.1926], ["Si", 0.625, 0.375, 0.1926], ["Si", 0.875, 0.125, 0.1926], ["Si", 0.625, 0.875, 0.1926], ["Si", 0.875, 0.625, 0.1926], ["Si", 0.0, 0.25, 0.1541], ["Si", 0.25, 0.0, 0.1541], ["Si", 0.0, 0.75, 0.1541], ["Si", 0.25, 0.5, 0.1541], ["Si", 0.5, 0.25, 0.1541], ["Si", 0.75, 0.0, 0.1541], ["Si", 0.5, 0.75, 0.1541], ["Si", 0.75, 0.5, 0.1541], ["Si", 0.125, 0.125, 0.1155], ["Si", 0.375, 0.375, 0.1155], ["Si", 0.125, 0.625, 0.1155], ["Si", 0.375, 0.875, 0.1155], ["Si", 0.625, 0.125, 0.1155], ["Si", 0.875, 0.375, 0.1155], ["Si", 0.625, 0.625, 0.1155], ["Si", 0.875, 0.875, 0.1155], ["Si", 0.9951, 0.0048, 0.0782], ["Si", 0.2512, 0.2471, 0.0769], ["Si", 0.0037, 0.4976, 0.078], ["Si", 0.2566, 0.7442, 0.0782], ["Si", 0.5007, 0.9956, 0.0752], ["Si", 0.7452, 0.2507, 0.0765], ["Si", 0.5024, 0.4985, 0.0775], ["Si", 0.7468, 0.7513, 0.0781], ["Si", 0.1244, 0.3713, 0.0387], ["Si", 0.3728, 0.1204, 0.0371], ["Si", 0.1259, 0.8726, 0.0451], ["Si", 0.3843, 0.6244, 0.0394], ["Si", 0.6232, 0.3773, 0.0369], ["Si", 0.8664, 0.1241, 0.0381], ["Si", 0.6208, 0.8629, 0.0368], ["Si", 0.874, 0.6234, 0.0427], ["Si", 0.9728, 0.2708, 0.002], ["Si", 0.2145, 0.0123, 0.0048], ["Si", 0.9849, 0.7673, 0.0089], ["Si", 0.2756, 0.4763, 0.004], ["Si", 0.4772, 0.2694, 0.0002], ["Si", 0.7718, 0.9672, 0.0006], ["Si", 0.5175, 0.7222, 0.9904], ["Si", 0.7742, 0.4877, 0.0021], ["O", 0.3282, 0.3289, 0.7041], ["O", 0.2523, 0.6048, 0.8526], ["B", 0.9976, 0.7126, 0.6732], ["O", 0.9174, 0.0382, 0.5685], ["Nb", 0.9672, 0.583, 0.4816], ["Nb", 0.9723, 0.9855, 0.8809], ["O", 0.9575, 0.2491, 0.8022], ["O", 0.2192, 0.5276, 0.9632], ["O", 0.5028, 0.1302, 0.4935], ["O", 0.0888, 0.71, 0.4641], ["Nb", 0.1388, 0.7783, 0.5175], ["Nb", 0.0959, 0.1359, 0.7891], ["O", 0.9439, 0.8131, 0.666], ["Nb", 0.5052, 0.1431, 0.9112], ["O", 0.5154, 0.9832, 0.9466], ["O", 0.7719, 0.8528, 0.5267], ["Nb", 0.3315, 0.3563, 0.7512], ["O", 0.8871, 0.8719, 0.9976], ["O", 0.5299, 0.2863, 0.8808], ["Nb", 0.4292, 0.0288, 0.7667], ["O", 0.2012, 0.49, 0.7511], ["O", 0.9933, 0.5377, 0.4291], ["Nb", 0.2664, 0.0235, 0.5585], ["O", 0.0542, 0.8259, 0.7347], ["O", 0.3666, 0.3657, 0.9908], ["O", 0.7046, 0.3142, 0.8416], ["O", 0.9437, 0.622, 0.832], ["O", 0.3976, 0.4876, 0.5101], ["O", 0.1545, 0.9743, 0.675], ["Nb", 0.6505, 0.0884, 0.4639], ["B", 0.1056, 0.2561, 0.5688], ["O", 0.3979, 0.7954, 0.9743], ["O", 0.2075, 0.187, 0.5609], ["O", 0.6663, 0.4518, 0.893], ["O", 0.0848, 0.3631, 0.5503], ["O", 0.2634, 0.7208, 0.7204], ["O", 0.836, 0.9657, 0.7228], ["O", 0.4245, 0.1979, 0.7648], ["B", 0.4949, 0.0194, 0.5115], ["O", 0.8779, 0.3838, 0.9978], ["O", 0.1365, 0.2832, 0.489], ["O", 0.6262, 0.7704, 0.9576], ["B", 0.0671, 0.3542, 0.512], ["O", 0.0558, 0.6199, 0.6852], ["Nb", 0.1495, 0.6498, 0.9335], ["O", 0.0203, 0.0296, 0.628], ["O", 0.6953, 0.7221, 0.8951], ["O", 0.6234, 0.0458, 0.8873], ["O", 0.0443, 0.7217, 0.9682], ["O", 0.8887, 0.8694, 0.3964], ["O", 0.7383, 0.1195, 0.5118], ["O", 0.2704, 0.7544, 0.912], ["O", 0.5607, 0.6895, 0.4941], ["O", 0.7031, 0.7504, 0.4282], ["O", 0.3526, 0.0732, 0.9038], ["Nb", 0.8656, 0.0004, 0.5172], ["Nb", 0.6652, 0.893, 0.9161], ["B", 0.3606, 0.7926, 0.7296], ["O", 0.0474, 0.0439, 0.9258], ["O", 0.351, 0.919, 0.7321], ["O", 0.4893, 0.6774, 0.8197], ["Nb", 0.6352, 0.5939, 0.9252], ["O", 0.876, 0.1495, 0.877], ["B", 0.1429, 0.0119, 0.6375], ["O", 0.2664, 0.837, 0.8402], ["O", 0.8685, 0.3679, 0.3988], ["O", 0.8174, 0.6502, 0.4869], ["O", 0.5626, 0.9295, 0.4942], ["O", 0.1331, 0.6988, 0.7912], ["O", 0.1723, 0.7329, 0.4057], ["Nb", 0.1268, 0.1207, 0.4669], ["O", 0.1054, 0.1076, 0.9903], ["O", 0.0625, 0.5913, 0.8947], ["Nb", 0.6903, 0.7896, 0.4824], ["O", 0.2412, 0.0185, 0.7975], ["O", 0.5898, 0.9881, 0.7559], ["O", 0.2396, 0.0234, 0.6141], ["O", 0.5497, 0.0277, 0.4216], ["B", 0.1755, 0.6671, 0.4379], ["O", 0.8238, 0.9126, 0.8894], ["Nb", 0.1028, 0.6938, 0.844], ["O", 0.5283, 0.2224, 0.9592], ["Nb", 0.3676, 0.9054, 0.9323], ["O", 0.5277, 0.5826, 0.9711], ["O", 0.7151, 0.2131, 0.4306], ["O", 0.9428, 0.6034, 0.7521], ["O", 0.6929, 0.7522, 0.7617], ["O", 0.7606, 0.5438, 0.9595], ["O", 0.4691, 0.5906, 0.8967], ["B", 0.0486, 0.125, 0.9554], ["O", 0.0188, 0.2143, 0.5937], ["O", 0.4317, 0.9565, 0.8161], ["O", 0.7446, 0.989, 0.9558], ["O", 0.0589, 0.0193, 0.4258], ["O", 0.0523, 0.8289, 0.8745], ["O", 0.3743, 0.367, 0.3993], ["Nb", 0.7539, 0.9243, 0.7661], ["O", 0.0103, 0.8875, 0.5073], ["Nb", 0.0133, 0.9467, 0.7055], ["Nb", 0.8236, 0.1937, 0.8306], ["O", 0.4654, 0.479, 0.763], ["O", 0.2371, 0.9554, 0.9628], ["O", 0.0527, 0.6365, 0.5297], ["O", 0.2251, 0.1941, 0.426], ["O", 0.2185, 0.0286, 0.5024], ["O", 0.2993, 0.7391, 0.5003], ["O", 0.7646, 0.0603, 0.8025], ["O", 0.2021, 0.2648, 0.7824], ["O", 0.8676, 0.834, 0.7976], ["Nb", 0.4065, 0.6035, 0.4781], ["O", 0.1926, 0.8674, 0.5618], ["O", 0.7041, 0.5494, 0.7926], ["O", 0.9707, 0.1164, 0.4889], ["O", 0.0313, 0.0427, 0.8329], ["O", 0.4787, 0.8388, 0.8908], ["O", 0.969, 0.4206, 0.4981], ["Nb", 0.8432, 0.658, 0.7896], ["O", 0.2562, 0.5788, 0.446], ["O", 0.0473, 0.0814, 0.742], ["O", 0.3741, 0.8726, 0.3965], ["O", 0.984, 0.2309, 0.9562], ["O", 0.5004, 0.5434, 0.432], ["O", 0.7701, 0.9574, 0.4626], ["B", 0.9822, 0.0942, 0.596], ["Nb", 0.3961, 0.6996, 0.8654], ["Nb", 0.126, 0.6362, 0.7409], ["O", 0.4309, 0.0039, 0.5455], ["B", 0.3052, 0.9344, 0.8203], ["O", 0.4654, 0.7342, 0.7413], ["Nb", 0.5516, 0.6241, 0.7742], ["B", 0.6328, 0.3547, 0.8718]]}, "structure_after_r2scan": {"lattice_angstrom": [[10.88, 0.0, 0.0], [0.0, 10.88, 0.0], [0.0, 0.0, 35.308]], "sites_fractional": [["Si", 0.9874, 0.9747, 0.3845], ["Si", 0.2704, 0.2648, 0.3857], ["Si", 0.9666, 0.4785, 0.3857], ["Si", 0.2736, 0.7826, 0.3748], ["Si", 0.4803, 0.9777, 0.3823], ["Si", 0.7654, 0.2667, 0.3872], ["Si", 0.4677, 0.4821, 0.3897], ["Si", 0.7664, 0.7814, 0.3855], ["Si", 0.1224, 0.376, 0.3498], ["Si", 0.3754, 0.1265, 0.3461], ["Si", 0.1244, 0.8846, 0.3408], ["Si", 0.3778, 0.6216, 0.3458], ["Si", 0.6201, 0.3788, 0.3509], ["Si", 0.8741, 0.1234, 0.3491], ["Si", 0.6253, 0.8763, 0.3446], ["Si", 0.8666, 0.6264, 0.3482], ["Si", 0.0003, 0.2489, 0.3098], ["Si", 0.253, 0.0074, 0.3059], ["Si", 0.9974, 0.7466, 0.3082], ["Si", 0.2466, 0.4989, 0.3089], ["Si", 0.5031, 0.2523, 0.3092], ["Si", 0.7513, 0.0032, 0.3081], ["Si", 0.5022, 0.7468, 0.3076], ["Si", 0.7451, 0.4994, 0.3094], ["Si", 0.125, 0.125, 0.2696], ["Si", 0.375, 0.375, 0.2696], ["Si", 0.125, 0.625, 0.2696], ["Si", 0.375, 0.875, 0.2696], ["Si", 0.625, 0.125, 0.2696], ["Si", 0.875, 0.375, 0.2696], ["Si", 0.625, 0.625, 0.2696], ["Si", 0.875, 0.875, 0.2696], ["Si", 0.0, 0.0, 0.2311], ["Si", 0.25, 0.25, 0.2311], ["Si", 0.0, 0.5, 0.2311], ["Si", 0.25, 0.75, 0.2311], ["Si", 0.5, 0.0, 0.2311], ["Si", 0.75, 0.25, 0.2311], ["Si", 0.5, 0.5, 0.2311], ["Si", 0.75, 0.75, 0.2311], ["Si", 0.125, 0.375, 0.1926], ["Si", 0.375, 0.125, 0.1926], ["Si", 0.125, 0.875, 0.1926], ["Si", 0.375, 0.625, 0.1926], ["Si", 0.625, 0.375, 0.1926], ["Si", 0.875, 0.125, 0.1926], ["Si", 0.625, 0.875, 0.1926], ["Si", 0.875, 0.625, 0.1926], ["Si", 0.0, 0.25, 0.1541], ["Si", 0.25, 0.0, 0.1541], ["Si", 0.0, 0.75, 0.1541], ["Si", 0.25, 0.5, 0.1541], ["Si", 0.5, 0.25, 0.1541], ["Si", 0.75, 0.0, 0.1541], ["Si", 0.5, 0.75, 0.1541], ["Si", 0.75, 0.5, 0.1541], ["Si", 0.125, 0.125, 0.1155], ["Si", 0.375, 0.375, 0.1155], ["Si", 0.125, 0.625, 0.1155], ["Si", 0.375, 0.875, 0.1155], ["Si", 0.625, 0.125, 0.1155], ["Si", 0.875, 0.375, 0.1155], ["Si", 0.625, 0.625, 0.1155], ["Si", 0.875, 0.875, 0.1155], ["Si", 0.9982, 0.0029, 0.0777], ["Si", 0.2516, 0.2473, 0.0767], ["Si", 0.0053, 0.4972, 0.078], ["Si", 0.2583, 0.7422, 0.0779], ["Si", 0.5031, 0.9944, 0.0751], ["Si", 0.7462, 0.2507, 0.0761], ["Si", 0.5014, 0.4994, 0.0771], ["Si", 0.7486, 0.7512, 0.0775], ["Si", 0.1265, 0.3728, 0.038], ["Si", 0.379, 0.1239, 0.0371], ["Si", 0.1328, 0.8729, 0.0438], ["Si", 0.3856, 0.6258, 0.0374], ["Si", 0.6262, 0.3813, 0.0363], ["Si", 0.8708, 0.1253, 0.0377], ["Si", 0.6246, 0.8642, 0.0351], ["Si", 0.8804, 0.6262, 0.0421], ["Si", 0.9737, 0.2747, 0.0021], ["Si", 0.2242, 0.0154, 0.0044], ["Si", 0.9912, 0.7698, 0.0075], ["Si", 0.279, 0.4748, 0.0031], ["Si", 0.4823, 0.2721, 0.9995], ["Si", 0.779, 0.9682, 0.0003], ["Si", 0.5199, 0.7268, 0.9911], ["Si", 0.7796, 0.4918, 0.002], ["O", 0.3331, 0.3363, 0.7009], ["O", 0.2678, 0.6056, 0.8511], ["B", 0.022, 0.7056, 0.6729], ["O", 0.9125, 0.037, 0.5646], ["Nb", 0.958, 0.5839, 0.4787], ["Nb", 0.9886, 0.9926, 0.8809], ["O", 0.9678, 0.2426, 0.7989], ["O", 0.2255, 0.5264, 0.9615], ["O", 0.499, 0.1349, 0.4896], ["O", 0.0842, 0.7093, 0.463], ["Nb", 0.1314, 0.7733, 0.5164], ["Nb", 0.1142, 0.132, 0.7892], ["O", 0.9683, 0.8057, 0.666], ["Nb", 0.5169, 0.1471, 0.9101], ["O", 0.5256, 0.9868, 0.944], ["O", 0.7658, 0.8507, 0.5229], ["Nb", 0.3441, 0.3492, 0.7485], ["O", 0.8917, 0.8706, 0.9945], ["O", 0.5496, 0.2901, 0.8801], ["Nb", 0.445, 0.0142, 0.7584], ["O", 0.2061, 0.4762, 0.7511], ["O", 0.9955, 0.5432, 0.426], ["Nb", 0.2627, 0.0286, 0.5535], ["O", 0.0953, 0.8247, 0.731], ["O", 0.3708, 0.3662, 0.9884], ["O", 0.7194, 0.3295, 0.8402], ["O", 0.9586, 0.6296, 0.8295], ["O", 0.3998, 0.4775, 0.5073], ["O", 0.1598, 0.988, 0.671], ["Nb", 0.6492, 0.0934, 0.4612], ["B", 0.0935, 0.2528, 0.5637], ["O", 0.4033, 0.8001, 0.9714], ["O", 0.1981, 0.1912, 0.5539], ["O", 0.6796, 0.4623, 0.8927], ["O", 0.059, 0.3556, 0.5448], ["O", 0.2974, 0.6932, 0.7205], ["O", 0.8541, 0.9549, 0.7202], ["O", 0.4281, 0.1823, 0.7546], ["B", 0.491, 0.0247, 0.5078], ["O", 0.8762, 0.383, 0.9944], ["O", 0.1213, 0.2875, 0.4829], ["O", 0.6287, 0.7767, 0.9549], ["B", 0.0461, 0.3507, 0.5063], ["O", 0.082, 0.613, 0.6839], ["Nb", 0.1613, 0.6534, 0.9331], ["O", 0.0201, 0.0196, 0.623], ["O", 0.7092, 0.732, 0.8938], ["O", 0.6362, 0.0495, 0.8854], ["O", 0.0536, 0.727, 0.9666], ["O", 0.886, 0.8684, 0.3941], ["O", 0.7342, 0.1195, 0.5096], ["O", 0.2786, 0.7588, 0.9091], ["O", 0.5517, 0.6922, 0.4916], ["O", 0.6917, 0.7579, 0.4248], ["O", 0.3672, 0.0787, 0.8998], ["Nb", 0.8613, 0.999, 0.5133], ["Nb", 0.6767, 0.8993, 0.9151], ["B", 0.3956, 0.7684, 0.7244], ["O", 0.0554, 0.047, 0.9267], ["O", 0.3829, 0.8949, 0.7237], ["O", 0.5009, 0.6675, 0.8166], ["Nb", 0.6471, 0.6049, 0.9259], ["O", 0.8914, 0.154, 0.8726], ["B", 0.1431, 0.0169, 0.6331], ["O", 0.2797, 0.8343, 0.836], ["O", 0.8716, 0.3679, 0.3966], ["O", 0.8087, 0.6525, 0.4808], ["O", 0.5566, 0.9337, 0.4901], ["O", 0.1507, 0.6923, 0.7897], ["O", 0.1779, 0.7339, 0.4063], ["Nb", 0.1235, 0.122, 0.4629], ["O", 0.1091, 0.1055, 0.9915], ["O", 0.0772, 0.5981, 0.893], ["Nb", 0.6804, 0.7919, 0.4792], ["O", 0.2559, 0.0035, 0.7893], ["O", 0.61, 0.9923, 0.75], ["O", 0.2374, 0.035, 0.6091], ["O", 0.5503, 0.0326, 0.4186], ["B", 0.1725, 0.6639, 0.4376], ["O", 0.8396, 0.9217, 0.8879], ["Nb", 0.1205, 0.6982, 0.8433], ["O", 0.5362, 0.2242, 0.9586], ["Nb", 0.377, 0.9083, 0.9303], ["O", 0.5373, 0.5892, 0.9698], ["O", 0.717, 0.2165, 0.4284], ["O", 0.9577, 0.617, 0.7486], ["O", 0.7038, 0.7666, 0.7707], ["O", 0.7717, 0.5542, 0.9596], ["O", 0.4832, 0.5958, 0.8953], ["B", 0.0554, 0.1269, 0.9568], ["O", 0.0174, 0.2081, 0.5912], ["O", 0.4468, 0.9403, 0.8077], ["O", 0.7528, 0.993, 0.9549], ["O", 0.056, 0.0186, 0.4229], ["O", 0.0656, 0.8368, 0.8711], ["O", 0.3728, 0.3678, 0.3968], ["Nb", 0.7731, 0.9294, 0.7654], ["O", 0.0056, 0.8845, 0.5048], ["Nb", 0.0322, 0.9447, 0.7052], ["Nb", 0.8313, 0.2036, 0.8281], ["O", 0.4747, 0.4704, 0.7618], ["O", 0.2548, 0.974, 0.9609], ["O", 0.0396, 0.6329, 0.5276], ["O", 0.2263, 0.192, 0.4233], ["O", 0.217, 0.0304, 0.4983], ["O", 0.2913, 0.7312, 0.5001], ["O", 0.7755, 0.0631, 0.8018], ["O", 0.2217, 0.2575, 0.7834], ["O", 0.9036, 0.8424, 0.7911], ["Nb", 0.4011, 0.5972, 0.4766], ["O", 0.1877, 0.8743, 0.5582], ["O", 0.7257, 0.547, 0.7831], ["O", 0.967, 0.1133, 0.486], ["O", 0.071, 0.055, 0.8358], ["O", 0.4871, 0.8447, 0.8872], ["O", 0.9492, 0.4191, 0.4926], ["Nb", 0.8618, 0.6663, 0.7874], ["O", 0.248, 0.5711, 0.4462], ["O", 0.0604, 0.0768, 0.7419], ["O", 0.3752, 0.875, 0.3944], ["O", 0.9932, 0.2337, 0.9564], ["O", 0.4954, 0.5444, 0.4301], ["O", 0.7684, 0.9604, 0.4598], ["B", 0.9799, 0.0879, 0.5924], ["Nb", 0.4117, 0.701, 0.8632], ["Nb", 0.1479, 0.6285, 0.7404], ["O", 0.4293, 0.0089, 0.542], ["B", 0.3198, 0.9247, 0.8134], ["O", 0.508, 0.7156, 0.7319], ["Nb", 0.5682, 0.6127, 0.7718], ["B", 0.6486, 0.3645, 0.8718]]}, "definitions": "The barrier for holes is the channel's valence edge less the insulator's, and that for electrons is the insulator's conduction edge less the channel's. By our own rule, the glass's valence edge passes over one filled level for every 20 anions, which in oxides usually puts it 0.2 to 0.7 eV under the highest, and with nitrogen can put it further. Its conduction edge passes over up to as many empty levels that are spread over fewer than ten atoms.", "notes_on_the_results": {"why_null": "Most of this design's stacks have no gap, so charge can cross their interfaces and pin the line-up. The mean barriers are left null, as are those of each stack with no gap."}, "run_times": ["r²SCAN and HSE06 on the channel's crystal in our DFT code (8 atoms): 26 s on 16 vCPUs (Intel Xeon).", "melt, quench and vibrations of the glass with PET-MAD, 6 runs (109 atoms): 901 to 1,886 s each on 4 vCPUs (AMD EPYC, Intel Xeon).", "r²SCAN relaxation of the glass in our DFT code, 6 runs (109 atoms): 312 to 1,096 s each on 16 vCPUs (AMD EPYC, Intel Xeon).", "levels of the glass in our DFT code, once with HSE06 and twice with dielectric-dependent PBE0, 6 runs (109 atoms): 533 to 771 s each on 16 vCPUs (AMD EPYC, Intel Xeon).", "melt and quench of the insulator on the channel with PET-MAD, 10 runs (219 atoms): 747 to 1,270 s each on 16 vCPUs (AMD EPYC, Intel Xeon).", "r²SCAN relaxation of the stack in our DFT code, 10 runs (219 atoms): 192 to 514 s each on 16 vCPUs (Intel Xeon)."]}